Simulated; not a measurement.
{"formula": "Pb2NiNpO8", "space_group": "Cmmm", "property": "Bader charges", "method": {"name": "r²SCAN+U (U = 2.4 eV on Ni and 1 eV on Np), with Bader's analysis of the density", "program": "our DFT code", "known_error": "In our tests on over 100 crystals, our DFT code's and VASP's mean charges of an element differed by 0.01 e in the median, and by about 0.3 e at most, in perchlorates, where our DFT code's match a calculation with all the electrons."}, "notes": ["A Bader charge is not an oxidation state: in a salt it's usually smaller, and in an alloy it also counts how the atoms share the space.", "Our own script averages the atoms' charges, and gives any maximum of the density on a bond between two like atoms of a non-metal or metalloid to those atoms.", "The values leave out spin–orbit coupling.", "The remaining notes are on the crystal's structure and ground state.", "The ground state's moments on neptunium are the spins alone, without the orbital moments that spin–orbit coupling brings. The real moments on neptunium, and their order, may be quite different, or they may vanish.", "In our tests on oxides, the gap in r²SCAN with a U missed measured ones by 0.5 eV on average, and was about as often too wide as too narrow.", "With spin–orbit coupling a gap in r²SCAN+U is usually too narrow, so it needn't be nearer the real one than the gap without.", "r²SCAN+U can choose the wrong magnetic order, or give one to a crystal that really has none."], "values": {"mean_charges_e": {"Pb": 2.18, "Ni": 1.41, "Np": 2.87, "O": -1.08}, "mean_basin_volumes_Å3": {"Pb": 13.8, "Ni": 9.6, "Np": 14.1, "O": 13.7}}, "structure": {"cell": {"a": 7.054, "b": 7.083, "c": 6.457}, "sites": [["Pb", "4k", 0, 0, 0.241], ["Ni", "2b", 0.5, 0, 0], ["Np", "2c", 0.5, 0, 0.5], ["O", "4g", 0.2052, 0, 0], ["O", "4h", 0.1932, 0, 0.5], ["O", "8n", 0, 0.3158, 0.2609]], "relaxed_in": "r²SCAN+U (U = 2.4 eV on Ni and 1 eV on Np)", "starting_structure": "a calculated one from the Alexandria database"}, "ground_state": {"method": "r²SCAN+U", "program": "our DFT code", "energy_above_hull_meV_per_atom": 47, "magnetic_order": "antiferromagnetic"}, "run_times": {"this_property": ["Our DFT code, r²SCAN+U single point with Bader charges (24 atoms, 128 k-points, spin-polarised): 88 s on 16 vCPUs (Intel Xeon)."]}}